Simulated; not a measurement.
{"formula": "CeCuNpS4", "space_group": "P2_1/m", "property": "relaxed structure and formation energy", "method": {"name": "r²SCAN", "program": "dft", "known_error": "On compounds of Pa to Cm in our tests, with or without rVV10, it missed over 50 measured formation enthalpies by 0.07 to 0.08 eV per atom and 147 volumes by 2.2% on average."}, "notes": ["A learned potential took the relaxation's first steps, and DFT finished it. No distortion of lower symmetry was looked for, except any that an order of spins or orbitals brings, so the crystal may be unstable against one.", "The values with spin–orbit coupling rest on a further run, with no atom moved and the spins started along c. All the others leave it out. With Pa to Cm we haven't tested the coupling's effect on the formation energy against measurement, and it can differ much between functionals and between programs.", "The hull is built from a list of measured and predicted phases of these elements, in the same method. Most of those were relaxed by a learned potential and then loosely by DFT, which in a few left the potential's cell as it was.", "In our tests the cohesive energies of 22 transition metals missed by 0.4 eV per atom on average, and a compound carries its elements' errors in proportion.", "In our tests the cohesive energies of Th to Cm missed by up to 1 eV per atom.", "A label such as S1 counts that element's sites, in the structure's order.", "The formation energy is relative to fcc Ce, fcc Cu, α-Np and orthorhombic S₈.", "Our list of phases has no other structure of this formula, so none was compared.", "r²SCAN leaves the 4f electron of trivalent Ce at the Fermi level, which can make an insulator a metal. A partly filled 4f shell has several states in r²SCAN, and a calculation can end in one that is up to 0.1 eV per atom above the lowest.", "A partly filled 5f shell has several states in r²SCAN, and a calculation can end in one that is up to 0.1 eV per atom above the lowest, with another gap and another ranking of the magnetic orders.", "The moments on neptunium are the spins alone, without the orbital moment, which opposes the spin and is usually as large or larger. The real moments on neptunium, and their order, may be quite different, or they may vanish.", "Neptunium has no stable isotope, so this crystal is radioactive.", "r²SCAN can give a metal moments that are too large, or that the real one lacks, and can choose the wrong order.", "The moment on Ce is the spin alone, without the orbital moment, which opposes the spin and is usually larger."], "caution": "Some of these results are doubtful; see the notes after them.", "values": {"formation_energy_eV_per_atom": -1.707, "energy_above_hull_meV_per_atom": 58, "cohesive_energy_eV_per_atom": 5.14, "band_gap_eV": 0.0, "states_at_fermi_level_per_eV_per_atom": 0.31, "unenhanced_sommerfeld_coefficient_mJ_per_K2_per_mol_of_atoms": 0.73, "density_g_per_cm3": 6.42, "volume_Å3_per_atom": 21.03, "magnetic_order": "antiferromagnetic", "kind_of_order_is_decided_in_this_method": false, "net_moment_μB_per_formula_unit": 0.0, "formation_energy_with_spin_orbit_eV_per_atom": -1.678, "band_gap_with_spin_orbit_eV": 0.0, "states_at_fermi_level_with_spin_orbit_per_eV_per_atom": 0.17, "dimensions_of_bonding": 3, "is_polar": false, "nearest_neighbours_Å": {"Cu–S": 2.24, "Np–S": 2.8, "Ce–S": 2.82}, "neighbours": {"Ce": "8 S at 2.82 to 3.07 Å", "Cu": "4 S (2 at 2.24 and 2 at 2.27 Å) and 1 Np at 3.21 Å [CuS₄, with angles of 85, 112, 113 and 117°]", "Np": "8 S at 2.80 to 3.10 Å and 1 Cu at 3.21 Å", "S1": "1 Cu at 2.27 Å, 3 Np (1 at 2.82 and 2 at 3.10 Å) and 1 Ce at 2.82 Å", "S2": "1 Cu at 2.27 Å, 1 Np at 2.80 Å and 3 Ce (1 at 2.83 and 2 at 3.07 Å)", "S3": "1 Cu at 2.24 Å, 2 Np at 2.92 and 2.96 Å and 2 Ce at 3.01 and 3.02 Å"}, "shortest_distances_of_other_pairs_Å": {"Ce–Cu": 3.51}, "lowest_mixture_of_other_formulas": [{"formula": "Cu2Np3S7", "space_group": "P6_3", "share_of_atoms": 0.429, "formation_energy_eV_per_atom": -1.512, "structure_is_by_analogy": true}, {"formula": "CeCuS2", "space_group": "Pnma", "share_of_atoms": 0.286, "formation_energy_eV_per_atom": -1.645, "structure_is_from": "Alexandria"}, {"formula": "Ce2NpS5", "space_group": "Pnma", "share_of_atoms": 0.286, "formation_energy_eV_per_atom": -2.264, "structure_is_by_analogy": true}], "energy_above_that_mixture_meV_per_atom": 58}, "structure": {"cell": {"a": 6.677, "b": 5.772, "c": 8, "beta": 107.25}, "sites": [["Ce", "2e", 0.2683, 0.25, 0.0686], ["Cu", "2e", 0.7561, 0.25, 0.6884], ["Np", "2e", 0.2525, 0.25, 0.5646], ["S", "2e", 0.5723, 0.25, 0.4005], ["S", "2e", 0.57, 0.25, 0.8845], ["S", "4f", 0.0139, 0.5131, 0.7518]], "relaxed_in": "r²SCAN", "before_relaxation": {"source": "a calculated one from the Alexandria database", "space_group": "P2_1/m", "cell": {"a": 6.333, "b": 6.31, "c": 7.618, "beta": 107.41}, "sites": [["Ce", "2e", 0.2379, 0.25, 0.0589], ["Cu", "2e", 0.7575, 0.25, 0.6863], ["Np", "2e", 0.2245, 0.25, 0.5563], ["S", "2e", 0.5491, 0.25, 0.3911], ["S", "2e", 0.5554, 0.25, 0.8833], ["S", "4f", 0.0174, 0.5115, 0.7473]]}}, "notes_on_the_results": {"notes": ["The states at the Fermi level are averaged over about 0.1 eV. Its bands overlap so little that this average may be what gives it most of them, so they and the Sommerfeld coefficient are only rough.", "Through its 8 S, Ce shares faces with 2 Np, edges with 4 Ce, 3 Cu and 2 Np, and corners with 2 Ce, 2 Cu and 4 Np. Through its 4 S, Cu shares edges with 3 Ce and 4 Np, and corners with 2 Ce. Through its 8 S, Np shares faces with 2 Ce, edges with 2 Ce, 4 Cu and 4 Np, and corners with 4 Ce and 2 Np.", "The CeCuS₂ in the mixture lies 8 meV per atom below a measured form, which is in space group P2_1/c (COD 7222562).", "The magnetic order is undecided, since the lowest states are too close to rank with confidence.", "In its magnetic order, a distortion strains the crystal by up to 0.3% and shifts atoms by up to 0.02 Å, which is averaged out in the structure that is given. Before that averaging, Np has 8 S at 2.80 to 3.11 Å.", "Any gap is under 0.05 eV, as the valence and conduction bands touch or nearly do. r²SCAN puts the filled 5f levels of neptunium too high and the empty ones too low, which can close a gap."]}, "run_times": {"relaxation_and_ground_state": ["The learned potential PET-OMat, first guess at the structure, which DFT may not use (14 atoms): 8 s on 4 vCPUs (Intel Xeon).", "r²SCAN single point, with its SCF unconverged (14 atoms, 36 k-points, spin-polarised): 3.9 min on 4 vCPUs (Intel Xeon).", "r²SCAN single point, with its SCF unconverged, 4 runs (28 atoms, spin-polarised): from 13 min to 49 min (both of those: 168 k-points) on 16 vCPUs (Intel Xeon), summing to 96 min.", "r²SCAN single point, 54 runs (spin-polarised): from 62 s (14 atoms, 120 k-points, light settings) to 57 min (28 atoms, 60 k-points, light settings) on 16 vCPUs, summing to 8.1 h.", "r²SCAN single point, 3 runs (28 atoms, 168 k-points, spin-polarised): 43 min to 3.4 h each on 32 vCPUs (Intel Xeon), summing to 5.8 h.", "r²SCAN relaxation, 2 runs (14 atoms, 150 k-points, spin-polarised): 16 min (9 steps) and 35 min (8 steps) on 16 vCPUs (Intel Xeon).", "r²SCAN relaxation, 11 runs (spin-polarised): from 20 min (28 atoms, 36 k-points, 2 steps) to 4.4 h (28 atoms, 168 k-points, 4 steps) on 32 vCPUs, summing to 22 h.", "r²SCAN relaxation, with its SCF unconverged, 12 runs (spin-polarised): from 3.6 min (28 atoms, 40 k-points) to 51 min (28 atoms, 168 k-points) on 16 vCPUs, summing to 3.7 h.", "r²SCAN single point with band energies, with its SCF unconverged, 4 runs (28 atoms, 168 k-points, bands at 239 k-points, spin-polarised): 27 to 58 min each on 16 vCPUs (Intel Xeon), summing to 2.7 h.", "r²SCAN single point with band energies, 2 runs (28 atoms, 168 k-points, bands at 239 k-points, spin-polarised): 63 min to 1.7 h each on 32 vCPUs.", "r²SCAN single point with density of states (28 atoms, 32 k-points, 256-point k-mesh for the density of states, spin-polarised): 38 min on 16 vCPUs (Intel Xeon).", "r²SCAN+SOC single point with density of states, with its SCF unconverged (28 atoms, 32 k-points, 256-point k-mesh for the density of states): 80 min on 16 vCPUs (Intel Xeon).", "r²SCAN+SOC single point with density of states (28 atoms, 32 k-points, 256-point k-mesh for the density of states): 1.8 h on 32 vCPUs (AMD EPYC).", "Together these used 1325 vCPU-hours."]}}